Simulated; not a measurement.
{"formula": "SrCdSn", "space_group": "P6_3mc", "property": "relaxed structure and formation energy", "method": {"name": "r²SCAN", "program": "dft", "known_error": "On alloys and other crystals with few anions or none in our tests, it missed measured formation enthalpies by 0.05 eV per atom and volumes by 1.5% on average. Its competing phases and elements may have used any of our builds. Put on one zero, their energies agreed within 0.13 meV per atom in nine of ten, but about one magnetic run in fifty ended in another state."}, "notes": ["A learned potential took the relaxation's first steps, and DFT finished it. No distortion of lower symmetry was looked for, except any that an order of spins or orbitals brings, so the crystal may be unstable against one.", "The values with spin–orbit coupling rest on a further run, with no atom moved. All the others leave it out.", "The hull is built from a list of measured and predicted phases of these elements, in the same method. Most of those were relaxed by a learned potential and then loosely by DFT, which in a few left the potential's cell as it was.", "The formation energy is relative to fcc Sr (ferromagnetic in r²SCAN, unlike the real metal; the moments lower that metal by about 8 meV per Sr atom), hcp Cd and grey Sn.", "r²SCAN puts grey tin, the reference for Sn, about 0.1 eV per atom too far below white tin, the metal (against the real difference in Mehl et al., arXiv:2010.07168). So a metal's formation energy can be about 0.1 eV too high for each Sn atom, as our fit to measured intermetallics also finds, with a wide scatter. That changes its energy above the hull only where elemental Sn is a competing phase."], "caution": "Some of these results are doubtful; see the notes after them.", "structure": {"cell": {"a": 4.971, "c": 8.203}, "sites": [["Sr", "2a", 0, 0, 0], ["Cd", "2b", "1/3", "2/3", 0.2053], ["Sn", "2b", "1/3", "2/3", 0.7904]], "relaxed_in": "r²SCAN", "before_relaxation": {"source": "a calculated one from the Open Quantum Materials Database", "space_group": "P6_3mc", "cell": {"a": 5.026, "c": 8.069}, "sites": [["Sr", "2a", 0, 0, 0], ["Cd", "2b", "1/3", "2/3", 0.2029], ["Sn", "2b", "1/3", "2/3", 0.7907]]}}, "values": {"formation_energy_eV_per_atom": -0.629, "energy_above_hull_meV_per_atom": 0, "cohesive_energy_eV_per_atom": 2.67, "band_gap_eV": 0.0, "states_at_fermi_level_per_eV_per_atom": 0.05, "unenhanced_sommerfeld_coefficient_mJ_per_K2_per_mol_of_atoms": 0.12, "density_g_per_cm3": 6.03, "volume_Å3_per_atom": 29.25, "magnetic_order": "none", "formation_energy_with_spin_orbit_eV_per_atom": -0.631, "band_gap_with_spin_orbit_eV": 0.0, "states_at_fermi_level_with_spin_orbit_per_eV_per_atom": 0.06, "dimensions_of_bonding": 3, "is_polar": true, "nearest_neighbours_Å": {"Cd–Sn": 2.95, "Sr–Cd": 3.33}, "neighbours": {"Sr": "6 Cd (3 at 3.33 and 3 at 3.75 Å), 6 Sn (3 at 3.35 and 3 at 3.73 Å) and 2 Sr at 4.10 Å", "Cd": "4 Sn (3 at 2.95 and 1 at 3.40 Å) and 6 Sr (3 at 3.33 and 3 at 3.75 Å)", "Sn": "4 Cd (3 at 2.95 and 1 at 3.40 Å) and 6 Sr (3 at 3.35 and 3 at 3.73 Å)"}, "lowest_mixture_of_other_formulas": [{"formula": "Sr3Cd2Sn3", "space_group": "Cmcm", "share_of_atoms": 0.762, "formation_energy_eV_per_atom": -0.644, "structure_is_from": "Alexandria"}, {"formula": "SrCd3Sn", "space_group": "I4mm", "share_of_atoms": 0.238, "formation_energy_eV_per_atom": -0.381, "structure_is_from": "Alexandria"}], "energy_above_that_mixture_meV_per_atom": -48}, "notes_on_the_results": {"notes": ["The states at the Fermi level are averaged over about 0.1 eV. Its bands overlap so little that this average may be what gives it most of them, so they and the Sommerfeld coefficient are only rough.", "Another structure of this formula, one built by analogy with a form of SrCdGe, in space group Pnma, lies 6 meV per atom above the crystal.", "The relaxed crystal is itself among the listed phases, one built by analogy with a form of SrHgSn.", "No lower state came from starting with parallel spins.", "It has no gap, as the valence and conduction bands overlap, by at least 0.17 eV.", "With spin–orbit coupling it has no gap, as the valence and conduction bands overlap by at least 0.19 eV. Without it there is none, as they overlap by at least 0.17 eV. The two overlaps come from different k-points, so a change in them needn't all be the coupling's.", "Its bands, in r²SCAN, touch or overlap only slightly, and that functional can close a real gap."]}, "run_times": {"relaxation_and_ground_state": ["The learned potential PET-MAD, first guess at the structure, which DFT may not use (6 atoms): 10 s on 4 vCPUs (AMD EPYC).", "r²SCAN single point, 5 runs (6 atoms): from 10 s (245 k-points, light settings) to 21 s (600 k-points) on 4 vCPUs (Intel Xeon), summing to 84 s.", "r²SCAN relaxation (6 atoms, 320 k-points, 7 steps): 25 s on 4 vCPUs (Intel Xeon).", "r²SCAN single point with band energies, 3 runs (6 atoms, 320 k-points): from 12 s (bands at 10 k-points) to 29 s (bands at 125 k-points) on 4 vCPUs (Intel Xeon), summing to 61 s.", "r²SCAN single point with band energies (6 atoms, 320 k-points, bands at 356 k-points): 17 s on 16 vCPUs (Intel Xeon).", "r²SCAN single point with density of states (6 atoms, 144 k-points, 1,152-point k-mesh for the density of states): 20 s on 4 vCPUs (Intel Xeon).", "r²SCAN+SOC single point with density of states (6 atoms, 144 k-points, 1,152-point k-mesh for the density of states): 16 s on 16 vCPUs (AMD EPYC).", "r²SCAN+SOC single point with band energies (6 atoms, 144 k-points, bands at 10 k-points): 37 s on 4 vCPUs (Intel Xeon).", "Together these used 25 vCPU-minutes."]}}